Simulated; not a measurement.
{"formula": "Ca2NpIr3", "space_group": "R-3m", "property": "relaxed structure and formation energy", "method": {"name": "r²SCAN", "program": "dft", "known_error": "On compounds of Pa to Cm in our tests, with or without rVV10, it missed over 50 measured formation enthalpies by 0.07 to 0.08 eV per atom and 147 volumes by 2.2% on average."}, "notes": ["A learned potential took the relaxation's first steps, and DFT finished it. No distortion of lower symmetry was looked for, except any that an order of spins or orbitals brings, so the crystal may be unstable against one.", "The values with spin–orbit coupling rest on a further run, with no atom moved and the spins started along c. All the others leave it out. With Pa to Cm we haven't tested the coupling's effect on the formation energy against measurement, and it can differ much between functionals and between programs.", "The hull is built from a list of measured and predicted phases of these elements, in the same method. Most of those were relaxed by a learned potential and then loosely by DFT, which in a few left the potential's cell as it was.", "In our tests the cohesive energies of 22 transition metals missed by 0.4 eV per atom on average, and a compound carries its elements' errors in proportion.", "In our tests the cohesive energies of Th to Cm missed by up to 1 eV per atom.", "The states at the Fermi level are averaged over about 0.1 eV.", "The formation energy is relative to fcc Ca, α-Np and fcc Ir.", "Our list of phases has no other structure of this formula, so none was compared.", "A partly filled 5f shell has several states in r²SCAN, and a calculation can end in one that is up to 0.1 eV per atom above the lowest, with another gap and another ranking of the magnetic orders. In our tests, r²SCAN's volumes for metals with moments on uranium, plutonium or americium ran from 6% too small to 15% too large.", "The moments on neptunium are the spins alone, without the orbital moment, which opposes the spin and is usually as large or larger. The real moments on neptunium, and their order, may be quite different, and in many such metals they vanish.", "Neptunium has no stable isotope, so this crystal is radioactive.", "DFT can miss strong correlation in the 5f bands of neptunium, so the real states at the Fermi level may be quite different.", "r²SCAN can give a metal moments that are too large, or that the real one lacks, and can choose the wrong order."], "values": {"formation_energy_eV_per_atom": -0.592, "energy_above_hull_meV_per_atom": 0, "cohesive_energy_eV_per_atom": 5.58, "band_gap_eV": 0.0, "states_at_fermi_level_per_eV_per_atom": 0.73, "unenhanced_sommerfeld_coefficient_mJ_per_K2_per_mol_of_atoms": 1.73, "density_g_per_cm3": 12.52, "volume_Å3_per_atom": 19.76, "magnetic_order": "ferromagnetic", "kind_of_order_is_decided_in_this_method": true, "net_moment_μB_per_formula_unit": 2.88, "formation_energy_with_spin_orbit_eV_per_atom": -0.578, "band_gap_with_spin_orbit_eV": 0.0, "states_at_fermi_level_with_spin_orbit_per_eV_per_atom": 0.74, "dimensions_of_bonding": 3, "is_polar": false, "nearest_neighbours_Å": {"Np–Ir": 2.65, "Ca–Ca": 3.01}, "neighbours": {"Ca": "4 Ca (1 at 3.01 and 3 at 3.51 Å), 9 Ir (3 at 3.10 and 6 at 3.25 Å) and 3 Np at 3.37 Å", "Np": "6 Ir at 2.65 Å and 6 Ca at 3.37 Å [icosahedron]", "Ir": "2 Np at 2.65 Å, 4 Ir at 2.88 Å and 6 Ca (2 at 3.10 and 4 at 3.25 Å) [icosahedron]"}, "lowest_mixture_of_other_formulas": [{"formula": "CaIr2", "space_group": "P6_3/mmc", "share_of_atoms": 0.375, "formation_energy_eV_per_atom": -0.545, "structure_is_by_analogy": true}, {"formula": "NpIr", "space_group": "Cmcm", "share_of_atoms": 0.333, "formation_energy_eV_per_atom": -0.748, "structure_is_by_analogy": true}, {"formula": "Ca5Ir2", "space_group": "C2/c", "share_of_atoms": 0.292, "formation_energy_eV_per_atom": -0.347, "structure_is_from": "Alexandria"}], "energy_above_that_mixture_meV_per_atom": -38}, "structure": {"cell": {"a": 5.761, "c": 12.374}, "sites": [["Ca", "6c", 0, 0, 0.3782], ["Np", "3a", 0, 0, 0], ["Ir", "9d", 0.5, 0, 0.5]], "relaxed_in": "r²SCAN", "before_relaxation": {"source": "a guess, made by putting other elements into another crystal's structure, and relaxing or resizing it with learned potentials", "space_group": "R-3m", "cell": {"a": 5.75, "c": 12.517}, "sites": [["Ca", "6c", 0, 0, 0.3781], ["Np", "3a", 0, 0, 0], ["Ir", "9d", 0.5, 0, 0.5]]}}, "notes_on_the_results": {"notes": ["The relaxed crystal is itself among the listed phases, one built by analogy with a form of Ca₂MnIr₃."]}, "run_times": {"relaxation_and_ground_state": ["The learned potential PET-OMat, first guess at the structure, which DFT may not use (6 atoms): 11 s on 4 vCPUs (AMD EPYC).", "r²SCAN single point, 6 runs (6 atoms): from 10 s (80 k-points, spin-polarised) to 44 s (8×8×8 k-mesh, spin-polarised, light settings) on 4 vCPUs (Intel Xeon), summing to 2.5 min.", "r²SCAN single point, 5 runs (spin-polarised): from 8 s (12 atoms, 242 k-points, light settings) to 53 s (12 atoms, 420 k-points) on 16 vCPUs (AMD EPYC), summing to 2.3 min.", "r²SCAN relaxation, 2 runs (spin-polarised, 5 steps): 41 s (6 atoms, 7×7×7 k-mesh) and 2.1 min (12 atoms, 192 k-points) on 16 vCPUs (Intel Xeon).", "r²SCAN single point with band energies (6 atoms, 784 k-points, bands at 247 k-points, spin-polarised): 30 s on 16 vCPUs (Intel Xeon).", "r²SCAN single point with density of states (6 atoms, 175 k-points, 1,400-point k-mesh for the density of states, spin-polarised): 6 s on 16 vCPUs (AMD EPYC).", "r²SCAN+SOC single point with density of states (6 atoms, 175 k-points, 1,400-point k-mesh for the density of states): 88 s on 16 vCPUs (Intel Xeon).", "Together these used 2.1 vCPU-hours."]}}